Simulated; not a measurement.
{"formula": "Y2Pt4AuGa3", "space_group": "P-4m2", "property": "Mössbauer parameters", "of": {"nucleus": "197Au"}, "method": {"name": "r²SCAN", "program": "dft", "known_error": "Those of linear gold(I) were 11 to 38% too small, and those of square-planar gold(III) up to 1.9 mm/s off, most of all where the measured one is near zero."}, "notes": ["Spin–orbit coupling is left out, which can move the gradients at and beside Pt and Au. In our tests it moved some heavy elements' by next to nothing, and Bi's in Bi₂Se₃ by over half."], "values": {"sites": {"Au": {"isomer_shift_mm_per_s": null, "quadrupole_splitting_mm_per_s": -1.76, "Vzz_1e21_V_per_m2": -16.6, "asymmetry": 0, "Vzz_axis": "along c"}}}, "structure": {"cell": {"a": 4.013, "c": 11.571}, "sites": [["Y", "2g", 0, 0.5, 0.2557], ["Pt", "1a", 0, 0, 0], ["Pt", "1b", 0.5, 0.5, 0], ["Pt", "2g", 0, 0.5, 0.6618], ["Au", "1c", 0.5, 0.5, 0.5], ["Ga", "1d", 0, 0, 0.5], ["Ga", "2g", 0, 0.5, 0.8711]], "relaxed_in": "r²SCAN", "starting_structure": "a calculated one from the Alexandria database"}, "ground_state": {"method": "r²SCAN", "program": "dft", "energy_above_hull_meV_per_atom": 63, "magnetic_order": "none"}, "notes_on_the_results": {"notes": ["The parameters are for atoms at rest. Velocities are for the γ ray of 77.3 keV. The splitting has the sign of eQVzz, for the ground level's tabulated quadrupole moment Q of +547 mb (Stone, IAEA, INDC(NDS)-0833, 2021).", "At Au the isomer shift comes out as +2.44 mm/s.", "By Löwdin's projections in the DFT code, Au's d orbitals hold 9.62 electrons, and dxy + dx²−y² − (dxz + dyz)/2 − dz² is −0.02, with z along the axis of Vzz. These counts move charge from anions to cations, so they compare only between sites with like neighbours, and to about 0.03 electron. A positive imbalance makes Vzz more positive, but uneven p orbitals, which aren't counted, often outweigh it.", "The isomer shift is against a source in Pt, from the density at the nucleus by a straight line that is fitted to the measured shifts of 12 sites. It misses those by nearly a fifth of their range, so the shift isn't given as a value."]}, "run_times": {"this_property": ["r²SCAN single point with electric field gradients (10 atoms, 2,000 k-points): 3.8 min on 4 vCPUs (Intel Xeon).", "r²SCAN single point with electric field gradients on a coarser k-mesh as a check (10 atoms, 968 k-points): 2.4 min on 4 vCPUs (Intel Xeon).", "r²SCAN single point (10 atoms, 432 k-points): 81 s on 4 vCPUs (Intel Xeon).", "Together these used 30 vCPU-minutes."]}}